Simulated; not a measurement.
{"formula": "RbBi2", "space_group": "Fd-3m", "property": "relaxed structure and ground state", "method": {"name": "revPBE+D3", "program": "dft", "in_general": "The crystal is relaxed with density functional theory in a plane-wave PAW code, using revPBE+D3, with spin. That is revPBE, a GGA functional, with the D3(BJ) correction for dispersion forces. DFT starts from a learned potential's guess (PET-MAD or PET-OMat) where that lies near the starting structure, and from the starting structure too where the guess goes far. A few collinear magnetic orders are tried wherever a moment survives, and the relaxation keeps the starting symmetry unless such an order lowers it. All this is at 0 K, for perfectly ordered crystals, without zero-point energy, spin–orbit coupling or a Hubbard U."}, "structure": {"origin_choice": 2, "cell": {"a": 9.517}, "sites": [["Rb", "8a", 0.125, 0.125, 0.125], ["Bi", "16d", 0.5, 0.5, 0.5]], "relaxed_in": "revPBE+D3", "starting_structure": "a calculated one from the Materials Project", "before_relaxation": {"space_group": "Fd-3m", "origin_choice": 2, "cell": {"a": 9.603}, "sites": [["Rb", "8a", 0.125, 0.125, 0.125], ["Bi", "16d", 0.5, 0.5, 0.5]]}}, "values": {"volume_Å3_per_atom": 35.91, "density_g_per_cm3": 7.76, "formation_energy_eV_per_atom": -0.294, "band_gap_eV": 0.0, "magnetic_order": "none"}, "notes_on_the_results": {"notes": ["Relaxed RbBi₂: space group Fd-3m, 6 atoms in the primitive cell, 35.91 Å³ per atom, 7.76 g/cm³", "Neighbours: Rb has 12 Bi at 3.95 Å and 4 Rb at 4.12 Å. Bi has 6 Bi at 3.36 Å and 6 Rb at 3.95 Å.", "Formation energy: −0.294 eV per atom, from bcc Rb (space group Im-3m) and rhombohedral Bi (space group R-3m).", "Magnetism: no moments survive from a start with parallel spins.", "Band gap (revPBE+D3): none, so it is a metal. The density of states at the Fermi level, averaged over about 0.1 eV, is 0.42 per eV per atom."]}, "run_times": {"this_calculation": ["revPBE+D3 single point, 3 runs (6 atoms): from 3 s (6×6×6 k-mesh, spin-polarised, light settings) to 5 s (4×4×4 k-mesh, spin-polarised) on 4 vCPUs (AMD EPYC), summing to 11 s.", "revPBE+D3 relaxation, 2 runs (6 atoms): 6 s (6×6×6 k-mesh, 5 steps) and 7 s (432 k-points, 4 steps) on 4 vCPUs (AMD EPYC).", "revPBE+D3 single point with band energies, 2 runs (6 atoms, bands at 45 k-points): 7 s (6×6×6 k-mesh) and 7 s (432 k-points) on 4 vCPUs (AMD EPYC).", "s-dftd3, D3 dispersion energies at several volumes (6 atoms): 1 s on 4 vCPUs (AMD EPYC).", "Together these used 2.6 vCPU-minutes."]}}